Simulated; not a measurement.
{"formula": "SrP3", "space_group": "C2/m", "property": "surface energy and band edges", "of": {"face": "(1 1 0)", "termination": "Sr, with P at 0.34 Å beneath it as cut"}, "method": {"name": "r²SCAN on a slab, with HSE06 for the band edges that are marked so", "program": "dft", "known_error": "In our tests on ten faces, ionisation energies were on average 0.4 eV off in HSE06 and 0.8 in r²SCAN, and up to 1.1 and 1.7 too low (MgO), and seven faces' affinities 0.3 and 0.4 eV off on average, and up to 0.9 and 1.2; the surface energy is untested."}, "notes": ["The band edges given are the crystal's own.", "Broken P–P bonds may be left dangling, and a face that rebonds can have a far lower energy and other band edges.", "The surface stress is rough: in our test on one face of a metal, it went from 0.8 to 1.9 N/m with the mesh and the thickness.", "The cut breaks 17.3 Sr–P (3.07 to 3.49 Å) and 1.7 P–P (2.23 Å) bonds per nm², besides 3.5 Sr–P (3.61 Å) contacts, for the two new faces together.", "The slab is bare and stoichiometric. A learned potential (PET-OMat) chose its cut and starting positions, from which r²SCAN relaxed it, with its middle held. A reconstruction may have been missed."], "caution": "Some of these results are doubtful; see the notes after them.", "values": {"surface_energy_J_per_m2": 0.77, "ionisation_energy_eV": 3.62, "electron_affinity_eV": 3.04, "ionisation_energy_hse06_eV": 3.84, "electron_affinity_hse06_eV": 2.87, "work_function_eV": 3.67, "gap_at_face_eV": 0.0, "tensile_surface_stress_averaged_over_directions_N_per_m": 0.6, "outer_atoms_move_out_from_slab_middle_A": {"Sr": -0.35}}, "structure": {"cell": {"a": 11.533, "b": 7.442, "c": 8.612, "beta": 103.82}, "sites": [["Sr", "4i", 0.0423, 0, 0.2401], ["Sr", "4i", 0.2933, 0, 0.7234], ["P", "4i", 0.3275, 0, 0.3396], ["P", "4i", 0.4154, 0, 0.1338], ["P", "8j", 0.0976, 0.263, 0.5235], ["P", "8j", 0.1513, 0.2476, 0.987]], "relaxed_in": "r²SCAN", "starting_structure": "a calculated one from the Materials Project", "slab": {"atoms": 48, "thickness_A": 18.6, "surface_cell": {"a": 6.86, "b": 8.61, "gamma": 101.6}}}, "ground_state": {"method": "r²SCAN", "program": "dft", "energy_above_hull_meV_per_atom": 0, "magnetic_order": "none"}, "notes_on_the_results": {"notes": ["The face has states of its own at the Fermi level. Moments or a larger reconstruction could open a gap and lower the energy.", "HSE06 was run on a mesh that is coarse for a slab with no gap, so its band edges are less sure.", "The remaining notes are on the crystal's structure and ground state.", "At its size, the gap in r²SCAN is typically 20 to 40% too narrow, by our tests, and can be under half the real one."]}, "run_times": {"this_property": ["The learned potential PET-OMat, first guess at the structure, which DFT may not use (16 atoms): 9 s on 4 vCPUs (AMD EPYC).", "The learned potential PET-OMat, screening and relaxations of candidate slabs, 3 runs (at most 128 atoms): from 59 s (1 face) to 6.0 min (14 faces) on 16 vCPUs, summing to 8.3 min.", "r²SCAN relaxation in a fixed cell, 8 runs (cell with vacuum): from 15 s (32 atoms, 9 k-points, 4 steps) to 2.0 min (96 atoms, 15 k-points, 7 steps) on 16 vCPUs (AMD EPYC), summing to 6.9 min.", "r²SCAN single point, 12 runs: from 9 s (16 atoms, 112 k-points) to 2.4 min (96 atoms, 32 k-points, cell with vacuum) on 16 vCPUs (AMD EPYC), summing to 8.4 min.", "r²SCAN single point with band energies (48 atoms, 16 k-points, bands at 15 k-points, cell with vacuum): 38 s on 16 vCPUs (AMD EPYC).", "r²SCAN single point with band energies, 2 runs (16 atoms, bands at 1 k-point): 13 s (48 k-points) and 17 s (75 k-points) on 4 vCPUs (AMD EPYC).", "HSE06 single point with band energies (16 atoms, 48 k-points, bands at 3 k-points): 31 s on 16 vCPUs (AMD EPYC).", "HSE06 single point, 3 runs (9 k-points, cell with vacuum): from 59 s (32 atoms) to 4.1 min (64 atoms) on 16 vCPUs (AMD EPYC), summing to 6.2 min.", "Together these used 8.3 vCPU-hours.", "These runs were for 3 cuts of its faces together."]}}